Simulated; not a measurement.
{"formula": "Nb12Pt3In", "space_group": "Pmmm", "property": "optical response and colour of a metal", "method": {"name": "r²SCAN", "program": "dft", "known_error": "In our tests on 21 metals, its reflectance near 633 nm missed the measured one by 4 percentage points in the median, but by 19 to 28 in copper, TiN and AuAl₂, and in an earlier test by 38 in VN."}, "notes": ["The spectrum is that of independent particles, without local fields or spin–orbit coupling. The free electrons' damping isn't calculated, but taken as 0.1 eV. The transitions between bands are smeared by 0.1 eV, and their lifetimes, which would smooth peaks and dips, are left out.", "A reflectance is a flat surface's at normal incidence, and the colour is that of its mirror reflection in daylight. They and ε are means over polarisations. The film is free-standing and has that mean ε, and the sunlight is AM1.5G. The sphere is far smaller than the wavelength, and a value for a range is a mean over photon energy.", "The lowest plasmon is taken as the first energy at which ε₁ rises through zero with an ε₂ under 2, or under 5 if that zero is sharp. The strongest peak of energy loss can lie far higher. Over 8 eV ε₁ often grazes zero, so the plasmon can be many eV wide, and another zero could have counted. Its energy hasn't been tested against measurement."], "values": {"unscreened_plasma_energy_of_free_electrons_eV": 2.46, "least_unscreened_plasma_energy_over_polarisations_eV": 2.15, "polarisation_of_plasmon_and_onset": "along b", "lowest_plasmon_eV": 16.29, "interband_onset_eV": null, "reflectance_percent": {"450 nm": 65, "550 nm": 64, "633 nm": 65, "650 nm": 66}, "permittivity_at_633_nm": {"ε1": -6.6, "ε2": 33}, "interband_ε2": {"0.5 eV": 110, "0.75 eV": 84, "1 eV": 71, "1.25 eV": 56, "1.5 eV": 44, "2 eV": 32, "3 eV": 17, "5 eV": 11}, "plasmonic_quality_−ε1/ε2_at_633_nm": 0.2, "colour_CIELAB": {"L*": 84, "a*": 0, "b*": 0, "C*": 1}, "sunlight_absorbed_by_an_opaque_piece_percent": 33, "daylight_through_a_10_nm_film_percent": 13, "width_of_hyperbolic_range_eV": 0.0, "absorption_of_a_small_sphere_in_water_um2_per_um3": {"400 to 700 nm": 10, "700 to 1350 nm": 2.9}, "mean_interband_ε2_from_800_to_2500_nm": 71}, "structure": {"cell": {"a": 5.19, "b": 5.192, "c": 10.46}, "sites": [["Nb", "2i", 0.2491, 0, 0], ["Nb", "2j", 0.2411, 0, 0.5], ["Nb", "2r", 0, 0.5, 0.1203], ["Nb", "2r", 0, 0.5, 0.3658], ["Nb", "4v", 0.5, 0.2459, 0.2472], ["Pt", "1f", 0.5, 0.5, 0], ["Pt", "2q", 0, 0, 0.246], ["In", "1h", 0.5, 0.5, 0.5]], "relaxed_in": "r²SCAN", "starting_structure": "a guess, made by putting other elements into another crystal's structure, and relaxing or resizing it with learned potentials"}, "ground_state": {"method": "r²SCAN", "program": "dft", "energy_above_hull_meV_per_atom": 14, "magnetic_order": "none"}, "notes_on_the_results": {"notes": ["The free electrons' plasma energy is 2.46 eV (2.4 along a, 2.8 along b and 2.1 along c). The plasmon is given for light polarised along b, where the crystal conducts best. That polarisation's ε₁ first rises through zero at 0.48 eV, but with an ε₂ of 125 that is too damped to count as a plasmon. The lowest zero that is sharp, or has little loss, is the plasmon at 16.29 eV.", "For light polarised along b, the ε₂ of the transitions between bands is already over 1 at 0.3 eV, the lowest energy that is looked at, so no onset is given. A clear window, in which it stays under 1 just above the plasmon, is looked for only where the plasmon lies under 5 eV.", "The absorption of a small sphere of it in water has no strong, clear peak between 0.5 and 5 eV, but rises to 50 μm² per μm³ by 5 eV. The sphere's plasmon needs ε₁ near −3.5 and a small ε₂.", "From 0.44 eV to 0.99 eV, ε₁ is negative for one polarisation and positive for another. But to count as hyperbolic it has to be larger in size than ε₂ in both, and no such range is 0.05 eV wide. Within that stretch it comes nearest at 0.50 eV, where ε is −15 + 121i along a, 1.6 + 123i along b and 13 + 99i along c."]}, "run_times": {"this_property": ["r²SCAN single point with independent-particle optics (16 atoms, 216 k-points, 272 bands, k·p interpolation between the k-points): 8.3 min on 4 vCPUs (Intel Xeon)."]}}